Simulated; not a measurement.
{"formula": "Ca4Bi2Sb", "space_group": "I-42d", "property": "Mössbauer parameters", "of": {"nucleus": "121Sb"}, "method": {"name": "r²SCAN+rVV10", "program": "dft", "known_error": "In our tests its isomer shifts missed 16 measured ones by 0.5 mm/s on average, and its quadrupole couplings missed 83 measured ones of various elements, three of them Sb's, by 10% in the median."}, "notes": ["The parameters are for atoms at rest. Velocities are for the γ ray of 37.13 keV. The coupling is eQVzz, for the ground level's tabulated quadrupole moment Q of −543 mb (Stone, IAEA, INDC(NDS)-0833, 2021).", "The isomer shift is against InSb, from the density at the nucleus by a straight line that is fitted to the measured shifts of 16 sites. In our tests that line put InSb itself at +0.47 mm/s, and not at zero. How well it ranks similar crystals hasn't been tested.", "Spin–orbit coupling is left out, which can move the gradients at and beside Bi and Sb. In our tests it moved some heavy elements' by next to nothing, and Bi's in Bi₂Se₃ by over half."], "caution": "The crystal's structure or ground state is in some doubt; see the notes after the results.", "values": {"sites": {"Sb": {"isomer_shift_mm_per_s": 1.1, "quadrupole_coupling_mm_per_s": -2.14, "Vzz_1e21_V_per_m2": 4.88, "asymmetry": 0, "Vzz_axis": "along c"}}}, "structure": {"cell": {"a": 9.513, "c": 9.586}, "sites": [["Ca", "16e", 0.0729, 0.1778, 0.2973], ["Bi", "8d", 0.379, 0.25, 0.125], ["Sb", "4a", 0, 0, 0]], "relaxed_in": "r²SCAN+rVV10", "starting_structure": "a guess, made by putting other elements into another crystal's structure, and relaxing or resizing it with learned potentials"}, "ground_state": {"method": "r²SCAN+rVV10", "program": "dft", "energy_above_hull_meV_per_atom": 11, "magnetic_order": "none"}, "notes_on_the_results": {"notes": ["By Löwdin's projections, Sb's valence shell holds 1.59 s and 4.18 p electrons, of which the p orbital along the axis of Vzz holds 1.37 electrons, and the two across it 1.40 each on average. These counts move charge from anions to cations, so they compare only between sites with like neighbours, and to about 0.03 electron. In our tests an imbalance of under 0.2 electron followed the gradient poorly. In a few test crystals an s electron was worth about −19 mm/s of shift, and a p electron +1.", "The remaining notes are on the crystal's structure and ground state.", "Spin–orbit coupling takes the ground state's density of states at the Fermi level from 0.68 to 0.43 per eV per atom. So large a change may come from a sharp peak, and is then unreliable."]}, "run_times": {"this_property": ["r²SCAN+rVV10 single point with electric field gradients, 2 runs (14 atoms): 21 s (6×6×6 k-mesh) and 28 s (8×8×8 k-mesh) on 16 vCPUs (AMD EPYC).", "r²SCAN+rVV10 single point (14 atoms, 6×6×6 k-mesh): 23 s on 16 vCPUs (AMD EPYC).", "Together these used 19 vCPU-minutes."]}}